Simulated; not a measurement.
{"formula": "K3NpPu3Te8", "space_group": "R-3m", "property": "Bader charges", "method": {"name": "r²SCAN+rVV10, with Bader's analysis of the density", "program": "our DFT code", "known_error": "In our tests on over 100 crystals, our DFT code's and VASP's mean charges of an element differed by 0.01 e in the median, and by about 0.3 e at most, in perchlorates, where our DFT code's match a calculation with all the electrons."}, "notes": ["Sites are numbered by element in the order of the structure's list, and are given only where an element's atoms differ by 0.05 e or more.", "A Bader charge is not an oxidation state: in a salt it's usually smaller, and in an alloy it also counts how the atoms share the space.", "Our own script averages the atoms' charges, and gives any maximum of the density on a bond between two like atoms of a non-metal or metalloid to those atoms.", "The values leave out spin–orbit coupling.", "The remaining notes are on the crystal's structure and ground state.", "A partly filled 5f shell has several states in r²SCAN, and a calculation can end in one that is up to 0.1 eV per atom above the lowest, with another gap and another ranking of the magnetic orders.", "The ground state's moments on neptunium and plutonium are the spins alone, without the orbital moments that spin–orbit coupling brings. The real moments on neptunium and plutonium, and their order, may be quite different, or they may vanish.", "Spin–orbit coupling, which is left out, splits the 5f bands of neptunium and plutonium, and may change the band gap markedly.", "With moments on an open 5f shell, the gap in r²SCAN+rVV10 was typically one to two thirds of HSE06's in our tests, both without spin–orbit coupling, which may narrow them.", "r²SCAN+rVV10 can choose the wrong magnetic order, or give one to a crystal that really has none."], "values": {"mean_charges_e": {"K": 0.8, "Np": 1.73, "Pu": 1.62, "Te": -1.12}, "charges_of_unlike_sites_e": {"Te1": -1.19, "Te2": -1.1}, "mean_basin_volumes_Å3": {"K": 22.8, "Np": 22.4, "Pu": 23.5, "Te": 50.6}}, "structure": {"cell": {"a": 9.068, "c": 24.37}, "sites": [["K", "9d", 0.5, 0, 0.5], ["Np", "3a", 0, 0, 0], ["Pu", "9e", 0.5, 0, 0], ["Te", "6c", 0, 0, 0.262], ["Te", "18h", 0.1629, 0.8371, 0.07]], "relaxed_in": "r²SCAN+rVV10", "starting_structure": "a calculated one from the Alexandria database"}, "ground_state": {"method": "r²SCAN+rVV10", "program": "our DFT code", "energy_above_hull_meV_per_atom": 44, "magnetic_order": "ferrimagnetic"}, "notes_on_the_results": {"notes": ["The basins leave out 2% of the cell, where the density is under 0.001 electrons per bohr³."]}, "run_times": {"this_property": ["Our DFT code, r²SCAN+rVV10 single point with Bader charges (15 atoms, 196 k-points, spin-polarised): 3.6 min on 16 vCPUs (Intel Xeon)."]}}